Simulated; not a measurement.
{"material": "amorphous Si₇₆N₂₄ at 2.386 g/cm³", "family": "covalent amorphous films", "design": {"base": "Si", "second": "N", "second_percent": 24, "third": null, "third_percent": 0, "fourth": null, "fourth_percent": 0, "packing": 94}, "nominal_atomic_percent": {"N": 24.0, "Si": 76.0}, "method": "One cell of this glass, which learned potentials quenched from the melt and DFT then relaxed. One cell's values scatter about the glass's. Springs hindered gas molecules from forming while it was hot, and where there is Si they also hinder any O from bonding to C or H. The density is an input. So fast a quench leaves far more dangling bonds than a real film has, and the composition may really crystallise or unmix. VASP then calculated the cells in r²SCAN+rVV10 at one k-point, without spin. A cell counts as relaxed if no force is over 0.15 eV/Å. A learned potential proposes how the ions follow a strain or a field, and directions in which it slides are pinned. That can leave one cell's modulus a fifth too high. The moduli are Voigt's averages, an upper bound. Neighbours are counted within 0.4 Å of the sum of their covalent radii but not across four-membered rings, and their means are over the atoms other than hydrogen. The mean bond length averages each kind of bond's median, and leaves out bonds to hydrogen. The formation energy is from the elements' crystals and molecules, whose runs had their own cutoff and k-meshes, with no correction. The electrons' responses are plain r²SCAN's. The spectrum is of independent electrons on a finer mesh, with the empty bands raised by HSE06's shift. The index is at 633 nm, from ε∞ in a finite field, with that spectrum's dispersion. A defect's absorption can pull a cell's index below √ε∞.", "check_against_measurements": {"summary": "Against measurements on deposited films, at their measured densities, this method's mean error, and its root-mean-square error in a change, were: Young's modulus 15% high and 31% (9 cases, and 4 with no value); index 31% high and 76% (10 cases, and 7 with no value); dielectric constant κ 4% low and 23% (13 cases, and 1 with no value). Over amorphous materials of all sorts, they were 1% high and 2% for 50 bond lengths, and 1% high and 13% for 53 coordination numbers. The index did no better than predicting no change. No formation energy or thermal conductivity was compared.", "properties": {"Young's modulus": {"bar": "missed, with an error in a change of 31%, against a bar of 22% and 143% for predicting no change", "least_change_taken_as_resolved": "37%"}, "dielectric constant κ": {"bar": "missed, with an error in a change of 23%, against a bar of 15% and 40% for predicting no change", "least_change_taken_as_resolved": "27%"}, "mean bond length": {"bar": "missed, with an error in a change of 2.7% among films, against a bar of 2% and 22% for predicting no change", "least_change_taken_as_resolved": "4%"}, "mean coordination number": {"bar": "missed, with an error in a change of 13% (15% among films), against a bar of 10% and 69% for predicting no change", "least_change_taken_as_resolved": "17%"}}, "failed": {"refractive index": "an error in a change of 76%, against a bar of 3.5% and 18% for predicting no change"}}, "atoms_in_the_cell": {"N": 24, "Si": 76}, "density_g_per_cm3": 2.386, "youngs_modulus_gpa": 136.826, "mean_coordination": 3.68, "mean_bond_length_angstrom": 2.139, "formation_energy_ev_per_atom": -0.229, "pressure_gpa": -4.118, "bulk_modulus_gpa": 80.911, "shear_modulus_gpa": 56.161, "hse06_gap_between_levels_at_gamma_ev": 0.406, "failures": ["It gave no response to a field. Its ε∞ was very uneven or far too large, as a level in the gap can make it, and is left out."], "structure_from_the_learned_potential": {"cubic_cell_side_angstrom": 11.98, "positions_angstrom": {"N": [[3.841, 8.52, 4.892], [11.166, 4.745, 0.398], [10.141, 7.399, 1.027], [9.143, 3.966, 10.507], [2.681, 6.275, 6.074], [10.246, 9.64, 5.679], [8.447, 11.356, 11.437], [6.497, 11.519, 1.61], [11.527, 8.413, 3.228], [6.301, 9.192, 3.273], [10.28, 7.132, 6.244], [9.565, 8.969, 10.585], [11.887, 4.229, 9.703], [0.767, 6.729, 1.297], [0.853, 8.386, 5.721], [0.513, 6.477, 7.907], [8.172, 6.622, 11.132], [9.877, 5.902, 8.695], [8.903, 10.701, 2.476], [11.568, 7.035, 10.558], [8.895, 8.094, 3.705], [7.881, 9.008, 0.957], [2.022, 7.156, 3.392], [11.278, 9.0, 8.192]], "Si": [[5.411, 7.936, 4.2], [4.073, 0.452, 7.713], [8.119, 2.665, 11.064], [3.699, 4.982, 5.407], [6.575, 1.106, 2.46], [9.377, 0.684, 10.721], [1.856, 9.929, 0.998], [11.72, 9.342, 4.673], [7.785, 1.571, 7.719], [5.657, 10.654, 7.185], [7.97, 1.065, 4.402], [5.17, 5.658, 3.223], [10.039, 1.877, 1.847], [11.534, 5.873, 9.23], [4.157, 9.433, 0.502], [2.373, 10.941, 7.192], [2.713, 1.873, 1.922], [11.423, 6.464, 0.264], [7.978, 10.797, 0.982], [11.183, 1.567, 11.78], [0.075, 11.54, 4.099], [6.382, 9.587, 9.201], [1.943, 5.816, 2.243], [2.698, 9.756, 9.263], [4.618, 7.275, 11.579], [11.755, 7.765, 6.991], [10.737, 10.433, 7.216], [5.822, 7.554, 8.198], [8.484, 10.254, 10.057], [6.428, 2.201, 9.569], [1.373, 3.598, 2.89], [6.872, 7.487, 6.023], [2.892, 4.095, 8.74], [1.063, 0.95, 10.546], [2.227, 3.088, 5.124], [3.575, 4.098, 11.093], [4.808, 3.985, 7.236], [5.368, 10.358, 2.302], [3.619, 7.563, 9.158], [4.612, 1.995, 5.919], [0.37, 2.502, 6.554], [6.553, 5.342, 8.538], [4.611, 10.503, 10.438], [9.822, 5.119, 3.474], [10.819, 3.734, 11.007], [2.322, 7.6, 5.031], [9.782, 0.001, 3.314], [5.827, 4.295, 10.521], [3.869, 5.585, 1.035], [1.872, 11.723, 2.575], [0.846, 2.935, 8.897], [0.949, 10.335, 10.742], [7.987, 9.167, 2.755], [3.058, 1.843, 11.528], [3.944, 10.082, 5.676], [10.494, 3.89, 5.656], [3.901, 11.453, 3.765], [6.532, 0.498, 6.134], [8.605, 5.491, 9.824], [2.244, 6.143, 7.785], [0.393, 0.062, 6.377], [10.208, 7.374, 2.803], [8.92, 8.01, 11.928], [7.814, 2.754, 1.393], [9.282, 11.831, 8.504], [4.537, 1.712, 3.492], [0.986, 8.108, 2.315], [8.37, 2.938, 5.826], [7.507, 5.161, 6.294], [6.757, 5.984, 11.979], [11.152, 3.926, 2.005], [11.177, 8.736, 9.964], [4.606, 0.824, 10.027], [9.686, 5.663, 6.962], [9.161, 8.231, 5.48], [7.412, 4.979, 2.286]]}}, "structure_relaxed_by_dft": {"cubic_cell_side_angstrom": 11.98, "positions_angstrom": {"N": [[3.839, 8.483, 4.893], [11.127, 4.768, 0.373], [10.117, 7.417, 1.028], [9.141, 3.947, 10.498], [2.643, 6.194, 6.011], [10.251, 9.652, 5.693], [8.43, 11.368, 11.462], [6.434, 11.576, 1.666], [11.515, 8.428, 3.223], [6.273, 9.206, 3.282], [10.3, 7.146, 6.242], [9.557, 8.989, 10.583], [11.911, 4.221, 9.691], [0.741, 6.784, 1.261], [0.864, 8.384, 5.703], [0.532, 6.48, 7.899], [8.189, 6.621, 11.136], [9.9, 5.885, 8.687], [8.856, 10.734, 2.494], [11.553, 7.047, 10.545], [8.891, 8.121, 3.717], [7.863, 9.039, 0.972], [2.002, 7.169, 3.35], [11.287, 9.015, 8.185]], "Si": [[5.407, 7.93, 4.187], [4.084, 0.459, 7.77], [8.129, 2.62, 11.071], [3.693, 4.902, 5.344], [6.476, 1.155, 2.565], [9.404, 0.686, 10.778], [1.86, 9.948, 0.984], [11.723, 9.355, 4.673], [7.853, 1.57, 7.787], [5.608, 10.63, 7.251], [7.977, 1.075, 4.431], [5.15, 5.649, 3.183], [10.001, 1.882, 1.827], [11.559, 5.876, 9.224], [4.154, 9.417, 0.517], [2.376, 10.965, 7.184], [2.676, 1.899, 1.905], [11.392, 6.488, 0.248], [7.92, 10.84, 1.005], [11.215, 1.568, 11.789], [0.064, 11.545, 4.064], [6.38, 9.552, 9.247], [1.905, 5.845, 2.18], [2.708, 9.76, 9.253], [4.633, 7.267, 11.564], [11.775, 7.78, 6.991], [10.756, 10.452, 7.225], [5.857, 7.552, 8.179], [8.457, 10.262, 10.072], [6.438, 2.188, 9.584], [1.281, 3.655, 2.755], [6.867, 7.489, 6.002], [2.921, 4.094, 8.741], [1.086, 0.95, 10.547], [2.226, 3.048, 4.84], [3.588, 4.069, 11.083], [4.817, 3.971, 7.222], [5.329, 10.378, 2.334], [3.633, 7.568, 9.091], [4.999, 1.92, 6.114], [0.432, 2.476, 6.481], [6.579, 5.366, 8.539], [4.616, 10.485, 10.462], [9.796, 5.139, 3.475], [10.821, 3.727, 10.992], [2.315, 7.564, 4.999], [9.764, 0.021, 3.32], [5.826, 4.278, 10.469], [3.827, 5.585, 0.993], [1.852, 11.736, 2.554], [0.873, 2.939, 8.846], [0.953, 10.332, 10.734], [7.966, 9.185, 2.771], [3.082, 1.819, 11.53], [3.924, 10.048, 5.693], [10.516, 3.884, 5.643], [3.834, 11.436, 3.811], [6.738, 0.339, 6.227], [8.621, 5.486, 9.822], [2.257, 6.124, 7.743], [0.392, 0.05, 6.349], [10.197, 7.383, 2.801], [8.899, 8.036, 11.931], [7.755, 2.73, 1.392], [9.341, 11.831, 8.57], [4.319, 1.735, 3.747], [0.971, 8.149, 2.294], [8.386, 2.927, 5.875], [7.549, 5.177, 6.319], [6.768, 5.967, 11.961], [11.079, 3.951, 1.974], [11.178, 8.754, 9.97], [4.642, 0.796, 10.073], [9.736, 5.668, 6.955], [9.166, 8.246, 5.49], [7.406, 4.968, 2.292]]}}, "run_times": ["melt and quenches on learned NEPs in LAMMPS, and an anneal on PET-MAD-S 1.6, 6 runs (100 atoms): 3,884 to 4,768 s each on 4 vCPUs (AMD EPYC).", "r²SCAN+rVV10 relaxation in VASP, 6 runs (100 atoms): 493 to 1,340 s each on 16 vCPUs (AMD EPYC, Intel Xeon).", "r²SCAN response to a field in VASP, with no result: 84 s on 16 vCPUs (AMD EPYC).", "r²SCAN+rVV10 elastic constants in VASP, 6 runs (100 atoms): 921 to 1,435 s each on 16 vCPUs (AMD EPYC, Intel Xeon).", "HSE06 levels in VASP, 4 runs (100 atoms): 130 to 325 s each on 16 vCPUs (AMD EPYC, Intel Xeon).", "r²SCAN optical spectrum in VASP, 4 runs (100 atoms): 517 to 743 s each on 16 vCPUs (AMD EPYC, Intel Xeon).", "r²SCAN response to a field in VASP, 3 runs (100 atoms): 1,839 to 2,850 s each on 16 vCPUs (AMD EPYC).", "r²SCAN+rVV10 force constants in VASP, 3 runs (100 atoms): 681 to 891 s each on 16 vCPUs (AMD EPYC, Intel Xeon).", "r²SCAN response to a field in VASP (again, by damped steps, as the Born charges had missed their sum rule) (100 atoms): 8,568 s on 16 vCPUs (AMD EPYC)."]}